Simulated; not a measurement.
{"formula": "Sc4MgC2Sb", "space_group": "P-6m2", "property": "relaxed structure and formation energy", "method": {"name": "r²SCAN", "program": "dft", "known_error": "On alloys and other crystals with few anions or none in our tests, it missed measured formation enthalpies by 0.05 eV per atom and volumes by 1.5% on average. Its competing phases and elements may have used any of our builds. Put on one zero, their energies agreed within 0.13 meV per atom in nine of ten, but about one magnetic run in fifty ended in another state."}, "notes": ["A learned potential took the relaxation's first steps, and DFT finished it. No distortion of lower symmetry was looked for, except any that an order of spins or orbitals brings, so the crystal may be unstable against one.", "The values with spin–orbit coupling rest on a further run, with no atom moved and the spins started along c. All the others leave it out.", "The hull is built from a list of measured and predicted phases of these elements, in the same method. Most of those were relaxed by a learned potential and then loosely by DFT, which in a few left the potential's cell as it was.", "In our tests the cohesive energies of 22 transition metals missed by 0.4 eV per atom on average, and a compound carries its elements' errors in proportion.", "The states at the Fermi level are averaged over about 0.1 eV.", "A label such as Sc1 counts that element's sites, in the structure's order.", "Our list of phases has no other structure of this formula, so none was compared."], "caution": "Some of these results are doubtful; see the notes after them.", "values": {"formation_energy_eV_per_atom": -0.652, "energy_above_hull_meV_per_atom": 63, "cohesive_energy_eV_per_atom": 5.1, "band_gap_eV": 0.0, "states_at_fermi_level_per_eV_per_atom": 0.32, "unenhanced_sommerfeld_coefficient_mJ_per_K2_per_mol_of_atoms": 0.76, "density_g_per_cm3": 3.87, "volume_Å3_per_atom": 18.76, "magnetic_order": "antiferromagnetic", "kind_of_order_is_decided_in_this_method": true, "net_moment_μB_per_formula_unit": 0.0, "formation_energy_with_spin_orbit_eV_per_atom": -0.652, "band_gap_with_spin_orbit_eV": 0.0, "states_at_fermi_level_with_spin_orbit_per_eV_per_atom": 0.32, "dimensions_of_bonding": 3, "is_polar": false, "nearest_neighbours_Å": {"Sc–C": 2.28, "Sc–Sb": 3.08, "Mg–Mg": 3.37}, "neighbours": {"Sc1": "3 C at 2.28 Å, 3 Sb at 3.08 Å and 9 Sc (3 at 3.10 and 6 at 3.37 Å)", "Sc2": "3 C at 2.30 Å, 9 Sc (3 at 3.10 and 6 at 3.37 Å) and 3 Mg at 3.43 Å", "Mg": "6 Mg at 3.37 Å and 6 Sc at 3.43 Å [anticuboctahedron]", "C": "6 Sc (3 at 2.28 and 3 at 2.30 Å) [CSc₆ octahedron, angles 85 to 95°]", "Sb": "6 Sc at 3.08 Å and 6 Sb at 3.37 Å [anticuboctahedron]"}, "lowest_mixture_of_other_formulas": [{"formula": "Sc4C3", "space_group": "I-43d", "share_of_atoms": 0.438, "formation_energy_eV_per_atom": -0.641, "structure_is_from": "the Materials Project"}, {"formula": "Sc4CSb2", "space_group": "I4/mmm", "share_of_atoms": 0.438, "formation_energy_eV_per_atom": -0.993, "structure_is_from": "OQMD"}, {"formula": "Mg", "share_of_atoms": 0.125}], "energy_above_that_mixture_meV_per_atom": 63}, "structure": {"cell": {"a": 3.37, "c": 15.26}, "sites": [["Sc", "2g", 0, 0, 0.3431], ["Sc", "2h", "1/3", "2/3", 0.1847], ["Mg", "1a", 0, 0, 0], ["C", "2i", "2/3", "1/3", 0.2652], ["Sb", "1d", "1/3", "2/3", 0.5]], "relaxed_in": "r²SCAN", "before_relaxation": {"source": "a calculated one from the Open Quantum Materials Database", "space_group": "P-6m2", "cell": {"a": 3.366, "c": 15.321}, "sites": [["Sc", "2g", 0, 0, 0.3427], ["Sc", "2h", "1/3", "2/3", 0.1847], ["Mg", "1a", 0, 0, 0], ["C", "2i", "2/3", "1/3", 0.2637], ["Sb", "1d", "1/3", "2/3", 0.5]]}}, "notes_on_the_results": {"notes": ["Through its 3 C, each Sc shares edges with 3 Sc, and corners with 9 Sc (Sc–C–Sc 94 to 179°). That count leaves out Mg and Sb.", "The formation energy is relative to hcp Sc (ferromagnetic in r²SCAN, unlike the real metal; the moments lower that metal by about 40 meV per Sc atom), hcp Mg, graphite and rhombohedral Sb.", "Only some starts reach its moments, and DFT often gives such a metal moments that the real one lacks, so this one's may not be real."]}, "run_times": {"relaxation_and_ground_state": ["The learned potential PET-MAD, first guess at the structure, which DFT may not use (8 atoms): 18 s on 4 vCPUs (AMD EPYC).", "r²SCAN single point, 10 runs (8 atoms): from 8 s (363 k-points, light settings) to 46 s (576 k-points, spin-polarised, light settings) on 4 vCPUs (AMD EPYC), summing to 4.1 min.", "r²SCAN single point, 4 runs (spin-polarised): from 16 s (16 atoms, 242 k-points, light settings) to 35 s (16 atoms, 162 k-points, light settings) on 16 vCPUs (AMD EPYC), summing to 1.7 min.", "r²SCAN relaxation, 4 runs (8 atoms): from 17 s (900 k-points, 5 steps) to 28 s (900 k-points, spin-polarised, 3 steps) on 16 vCPUs (AMD EPYC), summing to 82 s.", "r²SCAN relaxation (8 atoms, 363 k-points, 5 steps): 29 s on 4 vCPUs (AMD EPYC).", "r²SCAN single point with band energies (8 atoms, 900 k-points, bands at 211 k-points, spin-polarised): 23 s on 16 vCPUs (AMD EPYC).", "r²SCAN single point with density of states (8 atoms, 162 k-points, 1,296-point k-mesh for the density of states, spin-polarised): 13 s on 16 vCPUs (AMD EPYC).", "r²SCAN+SOC single point with density of states (8 atoms, 162 k-points, 1,296-point k-mesh for the density of states): 17 s on 16 vCPUs (AMD EPYC).", "Together these used 83 vCPU-minutes."]}}